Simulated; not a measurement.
{"subject": "Diffusion of one Na adatom on monolayer WS₂", "series": ["Adatoms on monolayer WS₂, in which the adatom changes", "Na adatoms on free-standing monolayers, in which the monolayer changes"], "substrate": "The cell has W₁₆S₃₂ and one adatom, in 12.68 × 12.68 Å at 60°, and is 18.6 Å high. The sheet is free-standing, with no atom held, and its unstrained r²SCAN+rVV10 lattice constant is 3.170 Å. The clean slab was relaxed in each semilocal method, also from one random shake, which found nothing lower by over 0.02 eV.", "method": {"r²SCAN+rVV10": "Plane-wave PAW in the DFT code, with a cutoff of 450 eV (the middle of a smooth one), 2 × 2 k-points centred on Γ, Gaussian smearing of 0.01 eV extrapolated to zero, and a dipole correction. Spin is collinear, with a free moment. Each site and saddle is converged to 0.03 eV/Å on DFT's own forces, and each saddle's DFT curvature along its path is negative or nearly zero, unless a doubt says otherwise. Forces had an SCF tolerance of 1e-6 eV an atom, which is looser than the default. Each energy had the default, and the program's search for lower electronic states.", "rev-vdW-DF2": "Converged in the same way at its own lattice constant (+0.1%), with a cutoff of 420 eV. Its points began at r²SCAN+rVV10's, and it had no search of its own for other sites or paths.", "PBEsol": "Converged in the same way at its own lattice constant (-0.8%), with a cutoff of 420 eV. Its points began at r²SCAN+rVV10's, and it had no search of its own for other sites or paths.", "HSE06+D3(BJ)": "Single points on r²SCAN+rVV10's structures, at 420 eV, with the search for lower electronic states. D3 has its published weights, under which its coefficients can jump along a path, so the barriers are HSE06's without it. Only each route's highest saddle was repeated.", "search": "The learned potential PET-MAD-S v1.6.0 and then PET-OMat-S v1.0.0, corrected to this case's 36 r²SCAN+rVV10 points, proposed the structures. From 6 unlike places it found 2 sites and traced 1 path between sites. Exchange with the surface's atoms isn't covered. Every energy here is DFT's, but which sites a saddle joins, and the stability of each point in other directions, rest on that corrected potential.", "left_out": "The energies have no zero-point or thermal part, and no spin–orbit coupling. The cell is neutral, and the surface has no defects but those named."}, "known_errors": ["Against 87 measured barriers on flat faces, mostly of metals, r²SCAN+rVV10's median error is 26% (0.08 eV), more often too high than too low, which misses our mark of 20%. Between cases that share an adatom or a substrate and differ by over 0.1 eV, it has the right order in 169 of 186 pairs, with a mean error of 47% of the mean difference. The measurements have errors too, and those of different laboratories sometimes differ severalfold. Only 9 of them aren't on metals (Ge(001), Si(001), TiO2(110), graphene), and there the median error is 31% (0.09 eV), or 26% in PBEsol.", "Against 26 measured adsorption energies of metal atoms, nearly all on metals, r²SCAN+rVV10's median error is 26% (0.53 eV; always guessing the measured median gives 15%), and it binds too strongly in 21. That misses our mark of 10%.", "A harder search from other starts, begun on another potential, was made for 10 random cases of this sort. It changed 1 of 8 barriers by over 0.03 eV (+0.03 eV), and 1 more had a value in only one of the searches. Rearranged structures are only met by chance, and it met one over 0.1 eV below the usual search's lowest in none of those cases. In one its lowest site was 0.4 eV (15%) higher.", "In 5 random cases on sheets, a wider cell changed barriers by a mean of 0.01 eV (2% of their mean size) and at most 0.02 eV, and adsorption energies by a mean of 0.03 eV (1% of their mean size) and at most 0.08 eV. In 1 case the larger cell gave no barrier."], "meanings": "An adsorption energy is from the clean slab and the free atom, and is negative where the atom binds. A barrier for hopping is the highest saddle on the lowest route that was found from the adatom's lowest site to a copy of it, less that site's energy. A structure counts as rearranged, and not as a site, if an atom of the slab has left its place, or if the adatom lies over 2 Å below where it would touch the slab from above (by covalent radii).", "energies_eV": {"barrier for hopping, in the easiest direction": {"r²SCAN+rVV10": 0.078, "rev-vdW-DF2": 0.054, "PBEsol": 0.064, "HSE06": 0.073}, "adsorption energy": {"r²SCAN+rVV10": -0.937, "rev-vdW-DF2": -0.869, "PBEsol": -0.844, "HSE06+D3(BJ)": -0.984}}, "agreement_between_methods": ["The barrier for hopping spans 0.024 eV among these 4 methods, or 36% of their mean size.", "The adsorption energy spans 0.140 eV among these 4 methods, or 15% of their mean size.", "They agree on the sign of each energy that more than one of them gives."], "rates_per_second": {"about": "At 25, 100, 250 and 400 °C, for crossing one copy of that saddle from the site that its barrier counts from, by transition-state theory with no tunnelling or recrossing. Every method takes r²SCAN+rVV10's prefactors, which treat the adatom alone, on a held slab, as a quantum harmonic oscillator. The prefactors haven't been checked against measurements, and an error of 0.1 eV in a barrier changes a rate 49-fold at 25 °C and 5.6-fold at 400 °C.", "hopping, in the easiest direction": {"prefactor": "2.5e12, 2.5e12, 2.5e12, 2.5e12 (from vibrations of 2.9, 2.9 and 4.8 THz at the site, and 3.5 and 4.7 THz across the saddle)", "note": "The barrier is under 3 kT from 25 °C in rev-vdW-DF2, PBEsol and HSE06, and from 100 °C in r²SCAN+rVV10. The motion is then no longer by separate hops, and the rate is only a scale.", "r²SCAN+rVV10": "1.2e11, 2.2e11, 4.4e11, 6.5e11", "rev-vdW-DF2": "3.1e11, 4.7e11, 7.5e11, 9.8e11", "PBEsol": "2.1e11, 3.4e11, 6.0e11, 8.3e11", "HSE06": "1.5e11, 2.6e11, 4.9e11, 7.1e11", "fastest_over_slowest": "2.5, 2.1, 1.7, 1.5"}}, "routes_in_r²SCAN+rVV10": {"barrier for hopping, in the easiest direction": "Routes of this height span the whole plane. On the corrected potential one of them has 2 moves, of 1.8 and 1.8 Å, and advances by (-3.2, 0.0) Å."}, "sites_and_saddles_in_r²SCAN+rVV10": {"lowest site": {"place": "the site above W", "nearest_neighbours_A": "3 S at 2.79, 1 W at 3.67", "height_over_the_clean_slab's_outermost_atom_A": 2.11, "most_displaced_atom_of_the_slab": "S, by 0.02 Å", "adatom's_Bader_charge_e": 0.82, "adatom's_Hirshfeld_moment_muB": 0.12, "cell's_moment_muB": 1.0, "highest_filled_and_lowest_empty_level_at_the_sampled_k_points_from_the_vacuum_eV": {"HSE06+D3(BJ)": [-2.72, -2.39]}, "atoms_around_the_adatom_A": "Na 0.00 0.00 0.00; S 0.00 -1.84 -2.10; S -1.59 0.92 -2.10; S 1.59 0.92 -2.10; W 0.00 0.00 -3.67; S 0.00 3.67 -2.10; S 3.18 -1.83 -2.10; S -3.18 -1.83 -2.10"}, "saddle of the hop": {"energy_over_the_lowest_site_eV": 0.078, "place": "0.9 Å from a hexagon's centre", "nearest_neighbours_A": "2 S at 2.74, 1 S at 3.47, 1 S at 3.57, 1 W at 3.92", "height_over_the_clean_slab's_outermost_atom_A": 2.24, "most_displaced_atom_of_the_slab": "S, by 0.03 Å", "adatom's_Bader_charge_e": 0.79, "adatom's_Hirshfeld_moment_muB": 0.16, "cell's_moment_muB": 1.0, "highest_filled_and_lowest_empty_level_at_the_sampled_k_points_from_the_vacuum_eV": {"r²SCAN+rVV10": [-2.7, -2.59], "HSE06+D3(BJ)": [-2.73, -2.43]}, "adatom's_rough_share_of_the_motion_along_the_path": 0.98, "atoms_around_the_adatom_A": "Na 0.00 0.00 0.00; S 1.59 -0.05 -2.23; S -1.59 -0.05 -2.23; S 0.00 2.68 -2.22; S 0.00 -2.79 -2.23; W 0.00 -0.95 -3.80"}, "other site 1": {"energy_over_the_lowest_site_eV": 0.022, "place": "a hexagon's centre", "nearest_neighbours_A": "3 S at 2.80", "height_over_the_clean_slab's_outermost_atom_A": 2.14, "most_displaced_atom_of_the_slab": "S, by 0.02 Å", "adatom's_Bader_charge_e": 0.82, "adatom's_Hirshfeld_moment_muB": 0.13, "cell's_moment_muB": 1.0, "atoms_around_the_adatom_A": "Na 0.00 0.00 0.00; S 0.00 1.82 -2.13; S -1.58 -0.91 -2.13; S 1.58 -0.91 -2.13; W -1.58 0.91 -3.70; W 1.58 0.91 -3.70; W 0.00 -1.83 -3.70"}}, "clean_surface": {"band_edges_on_a_Γ_centred_3x3_mesh_from_the_vacuum_eV": {"r²SCAN+rVV10": [-5.95, -3.98], "HSE06+D3(BJ)": [-6.12, -3.79]}, "the_same_at_the_k_points_of_the_adatom's_runs,_which_can_miss_the_edges": {"r²SCAN+rVV10": [-5.98, -3.7], "HSE06+D3(BJ)": [-6.19, -3.47]}}, "free_atom": {"moment_muB": {"r²SCAN+rVV10": 1.0, "rev-vdW-DF2": 1.0, "PBEsol": 1.0, "HSE06+D3(BJ)": 1.0}}, "run_times": ["r²SCAN+rVV10 scan of a sheet's lattice constant in the DFT code (3 atoms): 13 s on 8 vCPUs (AMD EPYC).", "r²SCAN+rVV10 relaxation of a clean slab (48 atoms): 66 s on 16 vCPUs (AMD EPYC).", "search for sites and paths on the learned potential PET-MAD-S v1.6.0 (49 atoms): 83 s on 8 vCPUs (Intel Xeon).", "r²SCAN+rVV10 single points that steer the search in the DFT code, 4 runs (49 atoms): 9 to 13 s each on one H100.", "search for sites and paths on the learned potential PET-OMat-S v1.0.0, corrected to the DFT points so far, 4 runs (49 atoms): 92 to 238 s each on 8 vCPUs (AMD EPYC, Intel Xeon).", "r²SCAN+rVV10 points that settle a minimum, and its search for lower states, in the DFT code, 3 runs (49 atoms): 43 to 46 s each on one H100.", "r²SCAN+rVV10 points that settle a saddle, and its search for lower states, in the DFT code (49 atoms): 59 s on one H100.", "r²SCAN+rVV10 single point of a clean slab, with the search for lower states, in the DFT code (48 atoms): 67 s on 16 vCPUs (AMD EPYC).", "r²SCAN+rVV10 states of a free atom in the DFT code (1 atoms): 26 s on 8 vCPUs (AMD EPYC).", "r²SCAN+rVV10 single point of a clean slab, for its band edges, in the DFT code (48 atoms): 16 s on 32 vCPUs (Intel Xeon).", "r²SCAN+rVV10 single points for the adatom's vibrations in the DFT code, 2 runs (49 atoms): 24 s each on one H100.", "rev-vdW-DF2 scan of a sheet's lattice constant in the DFT code (3 atoms): 23 s on 8 vCPUs (AMD EPYC).", "rev-vdW-DF2 relaxation of a clean slab, 2 runs (48 atoms): 11 to 73 s each on 16 vCPUs (AMD EPYC, Intel Xeon 6975P-C).", "rev-vdW-DF2 single point of a clean slab, with the search for lower states, in the DFT code (48 atoms): 62 s on 16 vCPUs (Intel Xeon).", "rev-vdW-DF2 states of a free atom in the DFT code (1 atoms): 87 s on 8 vCPUs (Intel Xeon).", "rev-vdW-DF2 points that settle a minimum, and its search for lower states, in the DFT code, 2 runs (49 atoms): 29 to 33 s each on one H100.", "rev-vdW-DF2 points that settle a saddle, and its search for lower states, in the DFT code (49 atoms): 63 s on one H100.", "PBEsol scan of a sheet's lattice constant in the DFT code (3 atoms): 12 s on 8 vCPUs (AMD EPYC).", "PBEsol relaxation of a clean slab, 2 runs (48 atoms): 9 to 92 s each on 16 vCPUs (AMD EPYC, Intel Xeon).", "PBEsol single point of a clean slab, with the search for lower states, in the DFT code (48 atoms): 34 s on 16 vCPUs (AMD EPYC).", "PBEsol states of a free atom in the DFT code (1 atoms): 9 s on 8 vCPUs (AMD EPYC).", "PBEsol points that settle a minimum, and its search for lower states, in the DFT code, 2 runs (49 atoms): 23 to 26 s each on one H100.", "PBEsol points that settle a saddle, and its search for lower states, in the DFT code (49 atoms): 32 s on one H100.", "HSE06+D3(BJ) single point of a clean slab, with the search for lower states, in the DFT code (48 atoms): 701 s on 32 vCPUs (AMD EPYC 9755).", "HSE06+D3(BJ) states of a free atom in the DFT code (1 atoms): 36 s on 8 vCPUs (AMD EPYC).", "HSE06+D3(BJ) single point of a clean slab, for its band edges, in the DFT code (48 atoms): 32 s on 32 vCPUs (Intel Xeon).", "HSE06+D3(BJ) single points, with the search for lower states, in the DFT code (49 atoms): 58 s on one H100."]}